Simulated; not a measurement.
{"formula": "Sr3Zn4Sn4", "space_group": "Immm", "property": "Mössbauer parameters", "of": {"nucleus": "119Sn"}, "method": {"name": "r²SCAN", "program": "dft", "known_error": "In our tests its isomer shifts missed 27 measured ones by 0.12 mm/s on average, and its splittings were typically a quarter off, and too large for tin(II)."}, "notes": ["The parameters are for atoms at rest. Velocities are for the γ ray of 23.87 keV. The splitting has the sign of eQVzz, for the excited level's tabulated quadrupole moment Q of −132 mb (Stone, IAEA, INDC(NDS)-0833, 2021). A site's number counts its element's sites in the structure's order.", "The isomer shift is against CaSnO₃ or SnO₂, from the density at the nucleus by a straight line that is fitted to the measured shifts of 27 sites. How well it ranks similar crystals hasn't been tested.", "Spin–orbit coupling is left out, which can move the gradients at and beside Sn. In our tests it moved some heavy elements' by next to nothing, and Bi's in Bi₂Se₃ by over half."], "caution": "Some of these results are doubtful; see the notes after them.", "values": {"sites": {"Sn1": {"isomer_shift_mm_per_s": 1.83, "quadrupole_splitting_mm_per_s": -0.93, "Vzz_1e21_V_per_m2": 11.2, "asymmetry": 0.09, "Vzz_axis": "along c (towards a neighbouring Sn)"}, "Sn2": {"isomer_shift_mm_per_s": 1.8, "quadrupole_splitting_mm_per_s": -0.08}}, "mean_isomer_shift_mm_per_s": 1.81}, "structure": {"cell": {"a": 4.608, "b": 4.67, "c": 27.057}, "sites": [["Sr", "2a", 0, 0, 0], ["Sr", "4j", 0.5, 0, 0.1516], ["Zn", "4i", 0, 0, 0.2504], ["Zn", "4j", 0.5, 0, 0.4029], ["Sn", "4i", 0, 0, 0.4472], ["Sn", "4j", 0.5, 0, 0.3056]], "relaxed_in": "r²SCAN", "starting_structure": "a calculated one from the Alexandria database"}, "ground_state": {"method": "r²SCAN", "program": "dft", "energy_above_hull_meV_per_atom": 21, "magnetic_order": "none"}, "notes_on_the_results": {"notes": ["At Sn2, a coarser mesh of k-points changes the quadrupole splitting by 0.05 mm/s.", "So its gradient, in 10²¹ V/m², isn't given as a value: Vzz = +0.84 along a and η = 0.75.", "By Löwdin's projections, Sn1's valence shell holds 1.40 s and 3.37 p electrons, of which the p orbital along the axis of Vzz holds 0.93 electrons, and the two across it 1.22 each on average; Sn2's valence shell holds 1.50 s and 3.73 p electrons, of which the p orbital along the axis of Vzz holds 1.22 electrons, and the two across it 1.26 each on average. These counts move charge from anions to cations, so they compare only between sites with like neighbours, and to about 0.03 electron. In our tests such counts followed large changes of a gradient, but not always those of about 10%. In a few test crystals an s electron was worth about +3.6 mm/s of shift, and a p electron −0.4."]}, "run_times": {"this_property": ["r²SCAN single point with electric field gradients (11 atoms, 675 k-points): 17 s on 16 vCPUs (AMD EPYC).", "r²SCAN single point with electric field gradients (11 atoms, 324 k-points): 39 s on 4 vCPUs (AMD EPYC).", "r²SCAN single point (11 atoms, 324 k-points): 64 s on 4 vCPUs (AMD EPYC).", "Together these used 11 vCPU-minutes."]}}